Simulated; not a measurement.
{"formula": "Mg2HfZrRh4", "space_group": "P4/mmm", "property": "relaxed structure and formation energy", "method": {"name": "r²SCAN", "program": "dft", "known_error": "On alloys and other crystals with few anions or none in our tests, it missed measured formation enthalpies by 0.05 eV per atom and volumes by 1.5% on average. Its competing phases and elements may have used any of our builds. Put on one zero, their energies agreed within 0.13 meV per atom in nine of ten, but about one magnetic run in fifty ended in another state."}, "notes": ["A learned potential took the relaxation's first steps, and DFT finished it. No distortion of lower symmetry was looked for, except any that an order of spins or orbitals brings, so the crystal may be unstable against one.", "The values with spin–orbit coupling rest on a further run, with no atom moved. All the others leave it out.", "The hull is built from a list of measured and predicted phases of these elements, in the same method. Most of those were relaxed by a learned potential and then loosely by DFT, which in a few left the potential's cell as it was.", "In our tests the cohesive energies of 22 transition metals missed by 0.4 eV per atom on average, and a compound carries its elements' errors in proportion.", "The states at the Fermi level are averaged over about 0.1 eV.", "A label such as Mg1 counts that element's sites, in the structure's order.", "Our list of phases has no other structure of this formula, so none was compared."], "structure": {"cell": {"a": 4.485, "c": 6.354}, "sites": [["Mg", "1a", 0, 0, 0], ["Mg", "1d", 0.5, 0.5, 0.5], ["Hf", "1b", 0, 0, 0.5], ["Zr", "1c", 0.5, 0.5, 0], ["Rh", "4i", 0, 0.5, 0.2521]], "relaxed_in": "r²SCAN", "before_relaxation": {"source": "a calculated one from the Open Quantum Materials Database", "space_group": "P4/mmm", "cell": {"a": 4.502, "c": 6.375}, "sites": [["Mg", "1a", 0, 0, 0], ["Mg", "1d", 0.5, 0.5, 0.5], ["Hf", "1b", 0, 0, 0.5], ["Zr", "1c", 0.5, 0.5, 0], ["Rh", "4i", 0, 0.5, 0.2526]]}}, "values": {"formation_energy_eV_per_atom": -0.877, "energy_above_hull_meV_per_atom": 1, "cohesive_energy_eV_per_atom": 5.53, "band_gap_eV": 0.0, "states_at_fermi_level_per_eV_per_atom": 0.22, "unenhanced_sommerfeld_coefficient_mJ_per_K2_per_mol_of_atoms": 0.51, "density_g_per_cm3": 9.48, "volume_Å3_per_atom": 15.98, "magnetic_order": "none", "formation_energy_with_spin_orbit_eV_per_atom": -0.878, "band_gap_with_spin_orbit_eV": 0.0, "states_at_fermi_level_with_spin_orbit_per_eV_per_atom": 0.21, "dimensions_of_bonding": 3, "is_polar": false, "nearest_neighbours_Å": {"Hf–Rh": 2.74, "Mg–Rh": 2.74, "Zr–Rh": 2.76}, "neighbours": {"Mg1": "8 Rh at 2.76 Å, 4 Zr at 3.17 Å and 2 Hf at 3.18 Å", "Mg2": "8 Rh at 2.74 Å, 4 Hf at 3.17 Å and 2 Zr at 3.18 Å", "Hf": "8 Rh at 2.74 Å and 6 Mg (4 at 3.17 and 2 at 3.18 Å)", "Zr": "8 Rh at 2.76 Å and 6 Mg (4 at 3.17 and 2 at 3.18 Å)", "Rh": "4 Mg (2 at 2.74 and 2 at 2.76 Å), 2 Hf at 2.74 Å, 2 Zr at 2.76 Å and 6 Rh (1 at 3.15, 4 at 3.17 and 1 at 3.20 Å)"}, "lowest_mixture_of_other_formulas": [{"formula": "MgHfRh2", "space_group": "Fm-3m", "share_of_atoms": 0.5, "formation_energy_eV_per_atom": -0.906, "structure_is_from": "the Materials Project"}, {"formula": "MgZrRh2", "space_group": "Fm-3m", "share_of_atoms": 0.5, "formation_energy_eV_per_atom": -0.85, "structure_is_from": "the Materials Project"}], "energy_above_that_mixture_meV_per_atom": 1}, "notes_on_the_results": {"notes": ["The formation energy is relative to hcp Mg, hcp Hf, ω-Zr (lower in r²SCAN than its usual form) and fcc Rh.", "No lower state came from starting with parallel spins.", "Its electrons could fill whole bands, but these overlap the next by at least 0.74 eV."]}, "run_times": {"relaxation_and_ground_state": ["The learned potential PET-MAD, first guess at the structure, which DFT may not use (8 atoms): 8 s on 4 vCPUs (Intel Xeon).", "r²SCAN single point, 5 runs (8 atoms): from 8 s (256 k-points, light settings) to 14 s (720 k-points) on 4 vCPUs (AMD EPYC), summing to 55 s.", "r²SCAN relaxation (8 atoms, 294 k-points, 4 steps): 16 s on 4 vCPUs (AMD EPYC).", "r²SCAN single point with band energies (8 atoms, 360 k-points, bands at 186 k-points): 17 s on 4 vCPUs (AMD EPYC).", "r²SCAN single point with density of states (8 atoms, 245 k-points, 1,960-point k-mesh for the density of states): 13 s on 4 vCPUs (AMD EPYC).", "r²SCAN+SOC single point with density of states (8 atoms, 245 k-points, 1,960-point k-mesh for the density of states): 22 s on 16 vCPUs (AMD EPYC).", "Together these used 13 vCPU-minutes."]}}